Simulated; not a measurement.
{"formula": "Ti2Co2RhIrAl2", "space_group": "P-4m2", "property": "magnetic moments under pressure", "method": {"name": "r²SCAN, from cells of slightly less and more volume with the shape and atoms relaxed, at 0 K", "program": "dft", "known_error": "In our tests of r²SCAN on three strongly magnetic metals, the net moment's fall with pressure was within 12% of the measured one in two of them, but three times too small in YFe₂, and in 29 crystals whose d ln m/d ln V was 1 or more, another meta-GGA found no magnetic order in half, and typically differed by a factor of two in the rest."}, "notes": ["The values leave out spin–orbit coupling.", "The remaining notes are on the crystal's structure and ground state.", "r²SCAN can give a metal moments that are too large, or that the real one lacks, and can choose the wrong order."], "values": {"log_moment_slope_with_log_volume": 1.27, "hydrostatic_bulk_modulus_GPa": 199}, "structure": {"cell": {"a": 4.232, "c": 5.98}, "sites": [["Ti", "2g", 0, 0.5, 0.2496], ["Co", "1a", 0, 0, 0], ["Co", "1c", 0.5, 0.5, 0.5], ["Rh", "1b", 0.5, 0.5, 0], ["Ir", "1d", 0, 0, 0.5], ["Al", "2g", 0, 0.5, 0.7511]], "relaxed_in": "r²SCAN", "starting_structure": "a calculated one from the Open Quantum Materials Database"}, "ground_state": {"method": "r²SCAN", "program": "dft", "energy_above_hull_meV_per_atom": 0, "magnetic_order": "ferrimagnetic", "kind_of_order_is_decided_in_this_method": false}, "notes_on_the_results": {"notes": ["With 2% less and more volume (steps of 0.02 in ln V), and the shape and atoms relaxed, in the same magnetic order, the pressure changes by +4.15 and −3.80 GPa, which is a bulk modulus of 199 GPa. Each 1% of volume changes a by 0.33% and c by 0.33%.", "The integral of the spin density's size, which is 0.45 μB per atom, changes by −2.53% when squeezed and by +2.53% when stretched, so d ln m/d ln V is 1.27. The net moment changes by −0.002 and +0.003 μB per formula unit."]}, "run_times": {"this_property": ["r²SCAN relaxation in a fixed cell, 5 runs (8 atoms, 810 k-points, spin-polarised): from 7 s (1 step) to 20 s (3 steps) on 16 vCPUs, summing to 65 s."]}}